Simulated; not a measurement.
{"series": "Capture at the (+2/+1) level of Hf_In in crystalline InGaZnO₄, with Ga and Zn ordered in rows, alone and with a neighbouring defect", "what_changes": "the neighbour", "about": "These values are gathered from the members' own records, and the series may have further members that aren't given here. A pair of members is compared in the methods that have both. The methods disagree on it if two put it in opposite orders, each by more than any stated margin, and it's otherwise too close to tell if one is within that margin. Signs are counted likewise. A percentage is null where the mean size is within the margin. Agreement between methods doesn't show that they're right.", "quantities": [{"quantity": "the level above the valence band, in eV", "methods_and_checks": ["DFT, in supercells of 120 to 224 sites, with the screened hybrid HSE06, r²SCAN with 1/ε∞ of exact exchange (DD-r²SCAN), the middle-range hybrid HISS and plain r²SCAN. Each has its own band edges and its own curves, along the line between the two charges' minima. A small v is a vacancy. HSE06's levels passed their lab check, missing 55 measured ones, mostly in Si, Ge and GaN, by 0.13 eV on average (10% of the gap), while HISS's and r²SCAN's failed it. HSE06's differences within a host missed by 0.14 eV, nearly their own mean size, its only three in oxides were about 0.4 eV too shallow, and no gate oxide or silicon nitride was checked."], "members": [{"member": "Hf_In–v_Ga", "note": "It lies on site 1 of In's 2 kinds (6 O at a mean 2.19 Å in the crystal). Its own record has further notes. The search for starts, in HSE06 or r²SCAN, met a state well under its own lowest Hf_In–v_Ga(+2), at this charge or another, in which the host had rearranged further or another defect had formed. That state wasn't taken as a start.", "HSE06": 0.67, "DD-r²SCAN": 1.34, "HISS": 1.3, "r²SCAN": 0.16}, {"member": "Hf_In–v_Zn", "note": "It lies on site 1 of In's 2 kinds (6 O at a mean 2.19 Å in the crystal). Its own record has further notes. It's outside the gap in r²SCAN.", "HSE06": 0.34, "DD-r²SCAN": 0.99, "HISS": 0.87, "r²SCAN": -0.18}, {"member": "Hf_In–Li_Zn", "note": "It lies on site 1 of In's 2 kinds (6 O at a mean 2.19 Å in the crystal). Its own record has further notes. It's outside the gap in HSE06.", "HSE06": -0.03, "DD-r²SCAN": 0.59, "HISS": 0.47}, {"member": "Hf_In–O_i", "note": "It lies on site 1 of In's 2 kinds (6 O at a mean 2.19 Å in the crystal). It's outside the gap in r²SCAN.", "HSE06": 0.53, "DD-r²SCAN": 1.06, "HISS": 0.99, "r²SCAN": -0.36}, {"member": "Hf_In–F_i", "note": "It lies on site 1 of In's 2 kinds (6 O at a mean 2.19 Å in the crystal). Its own record has further notes. It's outside the gap in r²SCAN. The search for starts, in HSE06 or r²SCAN, met a state well under its own lowest Hf_In–F_i(+2), at this charge or another, in which the host had rearranged further or another defect had formed. That state wasn't taken as a start.", "DD-r²SCAN": 0.59, "HISS": 0.72}]}, {"quantity": "the mean of the two charges' relaxation energies, in eV", "methods_and_checks": ["DFT, in supercells of 120 to 224 sites, with the screened hybrid HSE06, r²SCAN with 1/ε∞ of exact exchange (DD-r²SCAN), the middle-range hybrid HISS and plain r²SCAN. Each has its own band edges and its own curves, along the line between the two charges' minima. A small v is a vacancy. These missed their lab check: 20 in HSE06, mostly in GaN, were too large by 0.17 eV on average (53% of their mean), as an offset and not a factor, though changes within a host were good to 28%."], "members": [{"member": "Hf_In–v_Ga", "note": "It lies on site 1 of In's 2 kinds (6 O at a mean 2.19 Å in the crystal). Its own record has further notes. In HSE06 and DD-r²SCAN Hf_In–v_Ga(+1) changes its electronic state on the way to the conduction band, probably as its remaining hole hops to the carrier's atom.", "HSE06": 1.02, "DD-r²SCAN": 1.22, "HISS": 1.33, "r²SCAN": 0.45}, {"member": "Hf_In–v_Zn", "note": "It lies on site 1 of In's 2 kinds (6 O at a mean 2.19 Å in the crystal). Its own record has further notes. r²SCAN's rests on an extended curve.", "HSE06": 0.95, "DD-r²SCAN": 1.17, "HISS": 1.29}, {"member": "Hf_In–Li_Zn", "note": "It lies on site 1 of In's 2 kinds (6 O at a mean 2.19 Å in the crystal). Its own record has further notes. HSE06's, DD-r²SCAN's and HISS's rest on an extended curve.", "HSE06": 0.96, "DD-r²SCAN": 1.21, "HISS": 1.32}, {"member": "Hf_In–O_i", "note": "It lies on site 1 of In's 2 kinds (6 O at a mean 2.19 Å in the crystal). HSE06's and r²SCAN's rest on an extended curve.", "HSE06": 1.38, "DD-r²SCAN": 1.47, "HISS": 1.59}, {"member": "Hf_In–F_i", "note": "It lies on site 1 of In's 2 kinds (6 O at a mean 2.19 Å in the crystal). Its own record has further notes. HSE06's, DD-r²SCAN's and HISS's rest on an extended curve. In HSE06 the relaxation energy of Hf_In–F_i(+2) is from a calculated point that the curves leave out, where the carrier has partly spread.", "HSE06": 2.86, "DD-r²SCAN": 3.1, "HISS": 3.47}]}, {"quantity": "the classical barrier to capturing an electron, in eV, where the level is in the gap and the curves give one under 2.5", "methods_and_checks": ["DFT, in supercells of 120 to 224 sites, with the screened hybrid HSE06, r²SCAN with 1/ε∞ of exact exchange (DD-r²SCAN), the middle-range hybrid HISS and plain r²SCAN. Each has its own band edges and its own curves, along the line between the two charges' minima. A small v is a vacancy. These missed their lab check: half of 16 in HSE06 were 0.12 to 2.3 eV where the measured activation energy is under 0.09, so a high one doesn't show that the real capture is slow."], "members": [{"member": "Hf_In–v_Ga", "note": "It lies on site 1 of In's 2 kinds (6 O at a mean 2.19 Å in the crystal). Its own record has further notes. HSE06's, DD-r²SCAN's and HISS's rest on an extended curve. In HSE06 and DD-r²SCAN Hf_In–v_Ga(+1) changes its electronic state on the way to the conduction band, probably as its remaining hole hops to the carrier's atom."}, {"member": "Hf_In–v_Zn", "note": "It lies on site 1 of In's 2 kinds (6 O at a mean 2.19 Å in the crystal). Its own record has further notes."}, {"member": "Hf_In–Li_Zn", "note": "It lies on site 1 of In's 2 kinds (6 O at a mean 2.19 Å in the crystal). Its own record has further notes. DD-r²SCAN's and HISS's rest on an extended curve."}, {"member": "Hf_In–O_i", "note": "It lies on site 1 of In's 2 kinds (6 O at a mean 2.19 Å in the crystal)."}, {"member": "Hf_In–F_i", "note": "It lies on site 1 of In's 2 kinds (6 O at a mean 2.19 Å in the crystal). Its own record has further notes. HSE06's, DD-r²SCAN's and HISS's rest on an extended curve.", "HSE06": 0.09, "DD-r²SCAN": 0.03, "HISS": 0.08}]}, {"quantity": "the classical barrier to capturing a hole, in eV, where the level is in the gap and the curves give one under 2.5", "methods_and_checks": ["DFT, in supercells of 120 to 224 sites, with the screened hybrid HSE06, r²SCAN with 1/ε∞ of exact exchange (DD-r²SCAN), the middle-range hybrid HISS and plain r²SCAN. Each has its own band edges and its own curves, along the line between the two charges' minima. A small v is a vacancy. These missed their lab check: half of 16 in HSE06 were 0.12 to 2.3 eV where the measured activation energy is under 0.09, so a high one doesn't show that the real capture is slow."], "members": [{"member": "Hf_In–v_Ga", "note": "It lies on site 1 of In's 2 kinds (6 O at a mean 2.19 Å in the crystal). Its own record has further notes. HSE06's, DD-r²SCAN's and HISS's rest on an extended curve.", "HSE06": 0.02, "DD-r²SCAN": 0.02, "HISS": 0.0, "r²SCAN": 0.05}, {"member": "Hf_In–v_Zn", "note": "It lies on site 1 of In's 2 kinds (6 O at a mean 2.19 Å in the crystal). Its own record has further notes. HSE06's and DD-r²SCAN's rest on an extended curve.", "HSE06": 0.09, "DD-r²SCAN": 0.0, "HISS": 0.03}, {"member": "Hf_In–Li_Zn", "note": "It lies on site 1 of In's 2 kinds (6 O at a mean 2.19 Å in the crystal). Its own record has further notes. DD-r²SCAN's rests on an extended curve.", "DD-r²SCAN": 0.07}, {"member": "Hf_In–O_i", "note": "It lies on site 1 of In's 2 kinds (6 O at a mean 2.19 Å in the crystal).", "DD-r²SCAN": 0.02, "HISS": 0.05}, {"member": "Hf_In–F_i", "note": "It lies on site 1 of In's 2 kinds (6 O at a mean 2.19 Å in the crystal). Its own record has further notes."}]}]}